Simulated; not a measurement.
{"reaction": "[Cr(NO₃)(H₂O)₅]²⁺ + NO₃⁻ ⇌ [Cr(NO₃)₂(H₂O)₄]⁺ + H₂O", "what": "Binding of NO₃⁻, to give Cr(III) with 2 × nitrate, at a net charge of +1", "ligand": {"name": "nitrate", "as_a_neutral_molecule": "HNO₃", "SMILES_without_its_movable_protons,_and_with_its_donors_numbered": "[O-:1][N+]([O-:2])=[O:3]"}, "about": "An equilibrium in water at 25 °C and infinite dilution, of the sort that decides what wet etches, cleans and polishes dissolve and keep in solution. A complex here has one central atom, and is given in its lowest form found, with whatever number of bound waters that has. Ions and ligands are crossed to fill series, so many of these species would really precipitate, polymerise or react further, or form too slowly to be seen, and none of that is considered.", "series": ["Binding of NO₃⁻, to give M(III) with 2 × nitrate, at a net charge of +1", "Binding of L, with a charge of −1, to give Cr(III) with 2 × L, at a net charge of +1", "Binding of NO₃⁻, to give Cr(III) with n × nitrate, at a net charge of +3 − n"], "method": {"solvent": "There are two models of the water, both inside a continuum. The fuller one gives each solute 12 explicit outer waters, beyond any that are bound to its centre. The other has no outer waters. The continuum has no hydrogen bonds, and hydrates small or highly charged ions too weakly, so without outer waters a reaction that neutralises charge is often too favourable by many powers of ten.", "structures": "The learned potential OrbMol-v2, with a cheap continuum and corrections from DFT, searched the number of bound waters, the donors, the protons' places, the shape and the conformation. The lowest forms were then relaxed in B3LYP-D4 by PySCF, in C-PCM water with SMD's radii, with def2-SVP on H to F, def2-TZVP on heavier atoms (less the main groups' f functions), and diffuse functions on N, chalcogens and halogens. They were ranked by their free energy in ωB97M-V, the main method, less 8 kJ/mol for each bound water, which is our estimate of its gain from outer waters. The lowest was given outer waters, as were any close second and any likely form with one or two more bound waters, which may last only among outer ones. The lowest of those was then taken, by that method and the potential's vibrations, or by DFT's own where those were in doubt. It's used in every method. The model with no outer waters uses the form from which that cluster was begun, which needn't be its own lowest. Except under its clusters, a species is described below as it is with no outer waters.", "outer_waters": "The learned potential searched about 250 arrangements of the outer waters on that form, and B3LYP-D4 relaxed the whole of the likeliest cluster in which the solute keeps its protons and ligands. Its vibrations are from one-sided differences of DFT's forces, less the potential's estimate of their anharmonic error. A solute X has the chemical potential of X(H₂O)₁₂, less that of (H₂O)₁₂ at a twelfth of the liquid's concentration. One minimum so stands for the liquid's many arrangements. Bound waters may come off as it relaxes, which leaves more than 12 outer ones, and those further ones are subtracted at water's own chemical potential. The solute's conformation isn't searched again among the waters, so it may keep an inner hydrogen bond that they would really open. A free ligand, or an ion with only water's ligands, usually has the mean of two or three independent searches. Any CCSD(T) value with outer waters is ωB97M-V's, plus what CCSD(T) changes in the reaction without them, in which each proton is for this counted as H₃O⁺ less H₂O. There is none if a species has another form among the waters.", "free_energies": "All methods share the terms for nuclear motion: a rigid rotor with B3LYP-D4's unscaled harmonic vibrations, from differences of its forces, with Grimme's free-rotor entropy for modes under about 100 cm⁻¹. Small imaginary wavenumbers, which waters' nearly free turns often give, count as real. The terms include the spin's multiplicity and the symmetry number, which for a complex and its clusters is that of its donors on the nearest ideal polyhedron, halved if it's chiral and its ligand isn't. A linear complex has the whole molecule's, if that is larger. Other forms, conformers and orbital degeneracy aren't counted. Solutes are at 1 mol/L, and water is the pure liquid.", "energies": "Final energies are single points by PySCF, in the def2-TZVPD basis with density fitting, in SMD's continuum of water at 25 °C, with SMD18's radii for Br and I and at least 2 Å for each metal. Elements past Kr have def2's scalar-relativistic core potentials, and there is no other relativity, no spin–orbit coupling and no counterpoise correction. The second continuum is C-PCM, with 1.2 times the van der Waals radii (1.32 Å for H, and at least 2.4 Å for metals) and no surface tensions. The values in a vacuum are on the same structures. There most ions with two or more negative charges don't bind their last electrons, which only the basis holds in. Open shells are unrestricted. Several fillings of the centre's open shell were tried where its levels lie close.", "water": "With outer waters, a water molecule's chemical potential is the step from (H₂O)₁₂ to (H₂O)₁₃, by the means of about 16 searches of each. Without them, it's that of one molecule in the continuum, at 55.34 mol/L.", "properties": "Charges, spins and Wiberg's bond orders are of ωB97M-V's orbitals in SMD, in intrinsic atomic orbitals that are built on the free atoms' Hartree–Fock orbitals. The frontier levels are that calculation's too, where the lowest empty one is often a diffuse state, and the dipole is about the centre of mass.", "tests": "Of 464 species that were searched again with twice the starts, 13 came out over 14 kJ/mol lower with outer waters, which is 2.5 powers of ten in a constant, and 13 as much higher. The largest fall was 25 kJ/mol. Of 925 searches of outer waters on ions that had several, 1 ended over 25 kJ/mol above their middle one, or the lower of two. Such a stray is left out, but wouldn't be noticed in a complex with a ligand, which nearly always has only one. In 189 reactions with no outer waters, ωB97M-V/def2-QZVPPD was 2.9 kJ/mol from the main method on average (4.2% of their free energies' mean size). In 189 reactions with no outer waters, ωB97M-V by Psi4 was 0.9 kJ/mol from the main method on average (1.3% of their free energies' mean size).", "runs": "The runs below include those on rival forms, whose warnings needn't apply to the forms that are used."}, "results": [{"model": "with 12 outer waters", "equation": "[Cr(NO₃)(H₂O)₅]²⁺ + NO₃⁻ ⇌ [Cr(NO₃)₂(H₂O)₄]⁺ + H₂O", "known_error": "Against 553 binding constants that were measured, or follow from measured constants, ωB97M-V's values with 12 outer waters were 2.5 powers of ten off on average (50% of their mean size), with a mean error of +1.8. The other methods' average misses were: PBE0-D3(BJ) 3.3, r²SCAN-D4 2.9, CCSD(T) 2.5 (on 131). Between like-charged cases that differ only in the ion or the ligand, the 2741 changes were off by 67% of their measured mean size, and 92% of the 1754 of a power of ten or more had the right sign. Within one oxidation state, the 2708 changes were off by 67% of their measured mean size, and 92% of the 1736 of a power of ten or more had the right sign. The check of ωB97M-V, whose marks were 2 powers of ten, 50% and 85%, was missed. For the 270 with a ligand that we class, like this one, as binding by one donor, the mean error was +0.3, with a standard deviation of 1.9. For the 137 with this case's charges, the mean error was +1.3, with a standard deviation of 2.0. For the 16 with this ion, the mean error was +0.8, with a standard deviation of 3.0. For the 27 with this ligand, the mean error was +0.6, with a standard deviation of 1.5.", "scatter": "Independent searches of one solute's outer waters scatter by about 6 kJ/mol, which here is a standard deviation of about 1.5 in the value.", "log₁₀ K of binding": {"ωB97M-V": 1.6, "PBE0-D3(BJ)": 2.8, "r²SCAN-D4": 3.2}, "agreement": "The 3 methods agree in sign, and span 1.6, or 100% of ωB97M-V's value. They share the structures and the model of the water, whose errors aren't in that spread."}, {"model": "with no outer waters", "equation": "[Cr(NO₃)(H₂O)₅]²⁺ + NO₃⁻ ⇌ [Cr(NO₃)₂(H₂O)₄]⁺ + H₂O", "known_error": "Against 553 binding constants that were measured, or follow from measured constants, ωB97M-V's values with no outer waters were 9.3 powers of ten off on average (185% of their mean size), with a mean error of +9.3. The other methods' average misses were: PBE0-D3(BJ) 10.0, r²SCAN-D4 10.1, LC-ωPBE-D3(BJ) 10.4, CCSD(T) 9.1 (on 188). Between like-charged cases that differ only in the ion or the ligand, the 2741 changes were off by 121% of their measured mean size, and 93% of the 1754 of a power of ten or more had the right sign. Within one oxidation state, the 2708 changes were off by 120% of their measured mean size, and 93% of the 1736 of a power of ten or more had the right sign. The check of ωB97M-V, whose marks were 2 powers of ten, 50% and 85%, was missed. For the 270 with a ligand that we class, like this one, as binding by one donor, the mean error was +6.9, with a standard deviation of 5.1. For the 137 with this case's charges, the mean error was +7.7, with a standard deviation of 4.2. For the 16 with this ion, the mean error was +14.1, with a standard deviation of 9.2. For the 27 with this ligand, the mean error was +2.0, with a standard deviation of 1.7.", "log₁₀ K of binding": {"ωB97M-V": 3.3, "PBE0-D3(BJ)": 3.6, "r²SCAN-D4": 4.9, "LC-ωPBE-D3(BJ)": 2.8}, "agreement": "The 4 methods agree in sign, and span 2.1, or 64% of ωB97M-V's value. They share the structures and the model of the water, whose errors aren't in that spread.", "in_another_continuum": {"ωB97M-V in C-PCM": 8.0}}], "free_energy's_parts_kJ_per_mol": {"ωB97M-V energy in a vacuum": -877.2, "ωB97M-V SMD solvation": 846.6, "B3LYP-D4 nuclear motion, with spin and symmetry": 11.5, "total with no outer waters": -19.1, "ωB97M-V change to the model with outer waters": 10.2, "total with 12 outer waters": -8.9}, "species": [{"species": "[Cr(NO₃)(H₂O)₅]²⁺", "spin": "quartet", "spins_tried": ["quartet"], "ωB97M-V_⟨S²⟩": 3.765, "coordination_number": 6, "shape": "octahedral", "opposite_each_other": ["H₂O and H₂O", "H₂O and H₂O", "H₂O and O of NO₃"], "bonds_to_the_centre": [{"donor": "O of NO₃", "B3LYP-D4_lengths_Å": [1.971], "ωB97M-V_bond_orders": [0.42]}, {"donor": "H₂O", "B3LYP-D4_lengths_Å": [1.984, 1.999, 2.003, 2.003, 2.005], "ωB97M-V_bond_orders": [0.38, 0.36, 0.34, 0.35, 0.35]}], "ωB97M-V_charges_e": {"Cr": 1.61, "NO₃": -0.66, "H₂O, on average": 0.21}, "ωB97M-V_spin_on_the_centre": 2.94, "most_positive_proton": {"on": "O", "ωB97M-V_charge_e": 0.455, "B3LYP-D4_bond_length_Å": 0.974}, "ωB97M-V_levels_eV": {"highest filled": -11.188, "lowest empty": -0.474}, "ωB97M-V_dipole_D": 22.9, "ωB97M-V_SMD_solvation_energy_kJ_per_mol": -1063.1, "B3LYP-D4_zero_point_energy_kJ_per_mol": 377.3, "symmetry_number": 4, "searched": {"relaxations by the learned potential": 528, "constitutions ranked by DFT": 20, "forms that DFT began to relax": 7}, "its_clusters_with_outer_waters": [{"hydrogen_bonds_given_to_the_outer_waters": 9, "hydrogen_bonds_taken_from_them": 3, "ωB97M-V_charge_on_them_e": 0.7, "B3LYP-D4_bonds_to_the_centre_Å": {"O of NO₃": [1.997], "H₂O": [1.995, 1.996, 2.001, 2.004, 2.012]}, "ωB97M-V_chemical_potential_less_that_with_no_outer_waters_kJ_per_mol": -63.8}]}, {"species": "NO₃⁻", "spin": "singlet", "ωB97M-V_most_negative_donor's_charge_e": -0.6, "ωB97M-V_levels_eV": {"highest filled": -9.76, "lowest empty": 1.329}, "ωB97M-V_dipole_D": 0.0, "ωB97M-V_SMD_solvation_energy_kJ_per_mol": -255.6, "B3LYP-D4_zero_point_energy_kJ_per_mol": 36.6, "symmetry_number": 6, "searched": {"relaxations by the learned potential": 132, "constitutions ranked by DFT": 1, "forms that DFT began to relax": 1}, "its_clusters_with_outer_waters": [{"hydrogen_bonds_given_to_the_outer_waters": 0, "hydrogen_bonds_taken_from_them": 5, "ωB97M-V_charge_on_them_e": -0.22, "ωB97M-V_chemical_potential_less_that_with_no_outer_waters_kJ_per_mol": 8.0}, {"hydrogen_bonds_given_to_the_outer_waters": 0, "hydrogen_bonds_taken_from_them": 5, "ωB97M-V_charge_on_them_e": -0.22, "ωB97M-V_chemical_potential_less_that_with_no_outer_waters_kJ_per_mol": 6.3}, {"hydrogen_bonds_given_to_the_outer_waters": 0, "hydrogen_bonds_taken_from_them": 6, "ωB97M-V_charge_on_them_e": -0.24, "ωB97M-V_chemical_potential_less_that_with_no_outer_waters_kJ_per_mol": 8.5}]}, {"species": "[Cr(NO₃)₂(H₂O)₄]⁺", "spin": "quartet", "spins_tried": ["quartet"], "ωB97M-V_⟨S²⟩": 3.766, "coordination_number": 6, "shape": "octahedral", "opposite_each_other": ["H₂O and H₂O", "H₂O and O of NO₃", "H₂O and O of NO₃"], "bonds_to_the_centre": [{"donor": "O of NO₃", "B3LYP-D4_lengths_Å": [1.975, 1.977], "ωB97M-V_bond_orders": [0.41, 0.42]}, {"donor": "H₂O", "B3LYP-D4_lengths_Å": [1.995, 1.998, 2.016, 2.017], "ωB97M-V_bond_orders": [0.37, 0.35, 0.33, 0.34]}], "ωB97M-V_charges_e": {"Cr": 1.57, "NO₃, on average": -0.66, "H₂O, on average": 0.19}, "ωB97M-V_spin_on_the_centre": 2.94, "most_positive_proton": {"on": "O", "ωB97M-V_charge_e": 0.453, "B3LYP-D4_bond_length_Å": 0.974}, "ωB97M-V_levels_eV": {"highest filled": -11.112, "lowest empty": -0.363}, "ωB97M-V_dipole_D": 22.97, "ωB97M-V_SMD_solvation_energy_kJ_per_mol": -441.2, "B3LYP-D4_zero_point_energy_kJ_per_mol": 353.4, "symmetry_number": 2, "searched": {"relaxations by the learned potential": 264, "constitutions ranked by DFT": 16, "forms that DFT began to relax": 9}, "B3LYP-D4_harmonic_wavenumbers_cm⁻¹": "31 33 47 58 62 100 109 149 155 167 180 185 194 215 224 237 251 304 318 325 361 404 430 454 465 486 528 655 664 724 728 732 751 774 777 813 813 829 837 1053 1067 1307 1323 1517 1525 1576 1582 1597 1600 3433 3469 3703 3711 3746 3747 3776 3785", "B3LYP-D4_atoms_Å": "Cr 0.000 0.000 0.000; O 0.224 1.207 -1.547; N 0.733 0.960 -2.721; O 0.557 1.801 -3.587; O 1.366 -0.084 -2.903; O -1.085 -1.181 -1.155; N -1.335 -2.453 -1.047; O -1.090 -3.035 0.016; O -1.821 -3.008 -2.018; O -0.345 -1.062 1.656; O 1.592 -1.120 -0.435; O -1.663 1.061 0.421; O 1.160 1.223 1.105; H -0.614 -1.969 1.370; H 0.398 -1.159 2.278; H 2.395 -0.964 0.094; H 1.824 -0.968 -1.382; H -1.938 1.092 1.355; H -1.714 1.972 0.082; H 1.551 1.987 0.643; H 0.772 1.569 1.930", "its_clusters_with_outer_waters": [{"hydrogen_bonds_given_to_the_outer_waters": 6, "hydrogen_bonds_taken_from_them": 4, "ωB97M-V_charge_on_them_e": 0.53, "B3LYP-D4_bonds_to_the_centre_Å": {"O of NO₃": [2.011, 2.023], "H₂O": [1.963, 1.989, 1.996, 2.005]}, "ωB97M-V_chemical_potential_less_that_with_no_outer_waters_kJ_per_mol": -55.1}], "the_first_cluster's_B3LYP-D4_atoms_Å": "Cr 0.000 0.000 0.000; O -0.898 1.065 -1.450; N -0.405 1.699 -2.456; O -1.177 2.393 -3.117; O 0.794 1.595 -2.730; O -0.974 -1.557 -0.847; N -0.760 -2.825 -0.784; O 0.095 -3.269 0.000; O -1.429 -3.550 -1.508; O 0.680 -1.096 1.480; O 1.600 -0.450 -1.105; O -1.632 0.359 1.108; O 0.864 1.664 0.666; H 0.669 -2.035 1.191; H 1.592 -0.895 1.904; H 2.504 -0.357 -0.654; H 1.610 0.169 -1.866; H -1.436 0.427 2.094; H -2.179 1.165 0.861; H 0.306 2.495 0.484; H 1.074 1.687 1.651; O -3.008 2.510 0.453; H -3.707 2.806 1.055; H -3.415 2.459 -0.455; O -3.864 2.414 -2.098; H -2.983 2.362 -2.522; H -4.304 1.583 -2.335; O -1.049 0.486 3.681; H -1.717 0.891 4.255; H -0.911 -0.444 4.025; O -3.316 -1.910 1.215; H -2.771 -1.099 1.124; H -4.059 -1.649 1.779; O -0.650 -2.015 4.529; H -0.956 -2.626 3.808; H 0.301 -2.183 4.617; O 3.359 2.592 -0.342; H 2.463 2.351 -0.024; H 3.693 3.228 0.308; O 1.347 1.680 3.251; H 1.443 2.547 3.675; H 0.481 1.308 3.559; O 3.903 -0.045 0.044; H 3.939 0.930 -0.107; H 4.714 -0.440 -0.361; O 2.925 -0.494 2.547; H 3.425 -0.285 1.721; H 2.621 0.366 2.907; O 6.111 -1.237 -1.047; H 6.173 -1.122 -2.008; H 6.950 -0.888 -0.706; O -1.612 -3.616 2.541; H -2.246 -3.025 2.062; H -0.915 -3.793 1.889; O -0.589 3.749 0.147; H -1.513 3.432 0.301; H -0.459 4.488 0.760"}], "run_times": ["a search by a learned potential (OrbMol-v2, with a cheap continuum), with single points by B3LYP-D4 in C-PCM water in PySCF, 3 runs (3 to 23 atoms): 18 to 234 s each on 8 vCPUs (AMD EPYC, Intel Xeon).", "relaxation of the likeliest forms by B3LYP-D4 in C-PCM water, in PySCF (20 atoms): 967 s on 8 vCPUs (AMD EPYC).", "a search by a learned potential (OrbMol-v2, with a cheap continuum), with single points and forces by B3LYP-D4 in C-PCM water in PySCF, 2 runs (23 atoms): 445 to 577 s each on 8 vCPUs (AMD EPYC).", "relaxation of the likeliest forms by B3LYP-D4 in C-PCM water, in PySCF, 2 runs (3 to 4 atoms): 17 to 21 s each on 4 vCPUs (AMD EPYC).", "vibrations by B3LYP-D4 in C-PCM water, in PySCF, 2 runs (3 to 4 atoms): 5 to 14 s each on 4 vCPUs (AMD EPYC, Intel Xeon).", "def2-TZVPD single points in PySCF, in four functionals in SMD water, and in ωB97M-V also in C-PCM and a vacuum, 9 runs (3 to 21 atoms): 11 to 2,129 s each on 4 vCPUs (AMD EPYC, Intel Xeon).", "vibrations by B3LYP-D4 in C-PCM water, in PySCF, 2 runs (20 to 21 atoms): 589 to 896 s each on 16 vCPUs (AMD EPYC, Intel Xeon).", "a search of outer waters by a learned potential (OrbMol-v2, with a cheap continuum), 5 runs (40 to 57 atoms): 620 to 1,297 s each on 32 vCPUs (AMD EPYC).", "relaxation with outer waters by B3LYP-D4 in C-PCM water, in PySCF, 2 runs (56 to 57 atoms): 1,407 to 2,336 s each on 32 vCPUs (AMD EPYC, Intel Xeon).", "vibrations with outer waters by B3LYP-D4 in C-PCM water, in PySCF, 12 runs (40 to 57 atoms): 1,091 to 3,309 s each on 32 vCPUs (AMD EPYC, Intel Xeon).", "def2-TZVPD single points in PySCF, in three functionals in SMD water, 2 runs (56 to 57 atoms): 1,163 to 2,200 s each on 32 vCPUs (AMD EPYC, Intel Xeon).", "relaxation with outer waters by B3LYP-D4 in C-PCM water, in PySCF, 3 runs (40 atoms): 320 to 703 s each on 16 vCPUs (AMD EPYC, Intel Xeon).", "def2-TZVPD single points in PySCF, in three functionals in SMD water, 3 runs (40 atoms): 1,095 to 1,129 s each on 8 vCPUs (Intel Xeon).", "a search by a learned potential (OrbMol-v2, with a cheap continuum), with single points and forces by B3LYP-D4 in C-PCM water in PySCF (24 atoms): 816 s on 16 vCPUs (AMD EPYC).", "relaxation of the likeliest forms by B3LYP-D4 in C-PCM water, in PySCF (21 atoms): 1,197 s on 16 vCPUs (AMD EPYC)."]}